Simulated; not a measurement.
{"formula": "Ac2TeSe2", "space_group": "P-3m1", "property": "relaxed structure and formation energy", "method": {"name": "r²SCAN+rVV10", "program": "dft", "known_error": "On compounds with a large volume per atom in our tests, it missed measured formation enthalpies by 0.06 eV per atom and volumes by 1.7% on average."}, "notes": ["A learned potential took the relaxation's first steps, and DFT finished it. No distortion of lower symmetry was looked for, except any that an order of spins or orbitals brings, so the crystal may be unstable against one.", "The values with spin–orbit coupling rest on a further run, with no atom moved. All the others leave it out.", "The hull is built from a list of measured and predicted phases of these elements, in the same method. Most of those were relaxed by a learned potential and then loosely by DFT, which in a few left the potential's cell as it was.", "The formation energy is relative to fcc Ac, trigonal Te and trigonal Se.", "Our list of phases has no other structure of this formula, so none was compared.", "Actinium has no stable isotope, so this crystal is radioactive.", "The gap in r²SCAN+rVV10 is typically 20 to 30% too narrow, by our tests."], "values": {"formation_energy_eV_per_atom": -2.212, "energy_above_hull_meV_per_atom": 18, "cohesive_energy_eV_per_atom": 5.33, "band_gap_eV": 2.27, "gap_is_direct": false, "least_direct_gap_eV": 2.62, "density_g_per_cm3": 6.92, "volume_Å3_per_atom": 35.52, "magnetic_order": "none", "formation_energy_with_spin_orbit_eV_per_atom": -2.203, "band_gap_with_spin_orbit_eV": 2.18, "least_direct_gap_with_spin_orbit_eV": 2.44, "dimensions_of_bonding": 3, "is_polar": false, "nearest_neighbours_Å": {"Ac–Se": 3.03, "Ac–Te": 3.56}, "neighbours": {"Ac": "4 Se (3 at 3.03 and 1 at 3.12 Å) and 3 Te at 3.56 Å", "Te": "6 Ac at 3.56 Å", "Se": "4 Ac (3 at 3.03 and 1 at 3.12 Å)"}, "lowest_mixture_of_other_formulas": [{"formula": "Ac2Se3", "space_group": "Pnma", "share_of_atoms": 0.667, "formation_energy_eV_per_atom": -2.384, "structure_is_by_analogy": true}, {"formula": "Ac2Te3", "space_group": "Pnma", "share_of_atoms": 0.333, "formation_energy_eV_per_atom": -1.921, "structure_is_by_analogy": true}], "energy_above_that_mixture_meV_per_atom": 18}, "structure": {"cell": {"a": 5.039, "c": 8.077}, "sites": [["Ac", "2d", "1/3", "2/3", 0.254], ["Te", "1a", 0, 0, 0], ["Se", "2d", "1/3", "2/3", 0.6403]], "relaxed_in": "r²SCAN+rVV10", "before_relaxation": {"source": "a calculated one from the Alexandria database", "space_group": "P-3m1", "cell": {"a": 5.067, "c": 8.121}, "sites": [["Ac", "2d", "1/3", "2/3", 0.2546], ["Te", "1a", 0, 0, 0], ["Se", "2d", "1/3", "2/3", 0.6406]]}}, "notes_on_the_results": {"notes": ["Through its 3 Te and 4 Se, Ac shares edges with 12 Ac, and corners with 3 Ac.", "No moments survive from a start with parallel spins.", "The band gap is indirect, from Γ to M. The least direct gap lies at Γ."]}, "run_times": {"relaxation_and_ground_state": ["The learned potential PET-MAD, first guess at the structure, which DFT may not use (5 atoms): 11 s on 4 vCPUs (Intel Xeon).", "r²SCAN+rVV10 single point, 2 runs (5 atoms): 21 s (36 k-points) and 26 s (75 k-points, spin-polarised) on 4 vCPUs (Intel Xeon).", "r²SCAN+rVV10 relaxation (5 atoms, 75 k-points, 10 steps): 59 s on 4 vCPUs (AMD EPYC).", "r²SCAN+rVV10 relaxation (5 atoms, 288 k-points, 2 steps): 7 s on 16 vCPUs (AMD EPYC).", "r²SCAN+rVV10 single point with band energies, 2 runs (5 atoms, 75 k-points): 14 s (bands at 11 k-points) and 26 s (bands at 63 k-points) on 4 vCPUs (Intel Xeon).", "r²SCAN+rVV10+SOC single point with band energies (5 atoms, 36 k-points, bands at 10 k-points): 86 s on 4 vCPUs (Intel Xeon).", "Together these used 18 vCPU-minutes."]}}